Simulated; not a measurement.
{"formula": "Sc5Al2Sn", "space_group": "I4/mcm", "property": "Mössbauer parameters", "of": {"nucleus": "119Sn"}, "method": {"name": "r²SCAN", "program": "dft", "known_error": "In our tests its isomer shifts missed 27 measured ones by 0.12 mm/s on average, and its splittings were typically a quarter off, and too large for tin(II)."}, "notes": ["The parameters are for atoms at rest. Velocities are for the γ ray of 23.87 keV. The splitting has the sign of eQVzz, for the excited level's tabulated quadrupole moment Q of −132 mb (Stone, IAEA, INDC(NDS)-0833, 2021).", "The isomer shift is against CaSnO₃ or SnO₂, from the density at the nucleus by a straight line that is fitted to the measured shifts of 27 sites. How well it ranks similar crystals hasn't been tested.", "Spin–orbit coupling is left out, which can move the gradients at and beside Sn. In our tests it moved some heavy elements' by next to nothing, and Bi's in Bi₂Se₃ by over half."], "values": {"sites": {"Sn": {"isomer_shift_mm_per_s": 1.7, "quadrupole_splitting_mm_per_s": 0.43, "Vzz_1e21_V_per_m2": -5.22, "asymmetry": 0, "Vzz_axis": "along c (towards a neighbouring Sc)"}}}, "structure": {"cell": {"a": 7.621, "c": 12.128}, "sites": [["Sc", "4c", 0, 0, 0], ["Sc", "16l", 0.158, 0.658, 0.1489], ["Al", "8h", 0.3654, 0.8654, 0], ["Sn", "4a", 0, 0, 0.25]], "relaxed_in": "r²SCAN", "starting_structure": "a calculated one from the Alexandria database"}, "ground_state": {"method": "r²SCAN", "program": "dft", "energy_above_hull_meV_per_atom": 30, "magnetic_order": "none"}, "notes_on_the_results": {"notes": ["By Löwdin's projections, Sn's valence shell holds 1.42 s and 3.54 p electrons, of which the p orbital along the axis of Vzz holds 1.21 electrons, and the two across it 1.17 each on average. These counts move charge from anions to cations, so they compare only between sites with like neighbours, and to about 0.03 electron. In our tests an imbalance of under 0.2 electron followed the gradient poorly. In a few test crystals an s electron was worth about +3.6 mm/s of shift, and a p electron −0.4."]}, "run_times": {"this_property": ["r²SCAN single point with electric field gradients (16 atoms, 600 k-points): 13 s on 16 vCPUs (AMD EPYC).", "r²SCAN single point with electric field gradients (16 atoms, 245 k-points): 17 s on 4 vCPUs (AMD EPYC).", "r²SCAN single point (16 atoms, 245 k-points): 30 s on 4 vCPUs (AMD EPYC).", "Together these used 6.6 vCPU-minutes."]}}